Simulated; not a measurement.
{"film": "amorphous In–Ga–Zn oxide (In:Ga:Zn = 3:1:2)", "defect": "one H in an oxygen vacancy", "method": "Plane-wave PAW DFT in VASP 6.6.1, with the potentials In_d, Ga_d_GW, Zn, O and H, at 450 eV, in a periodic amorphous cell of about 72 metal atoms, made self-consistent at the one k-point (¼, ¼, ¼). Each run begins with a rough one in PBEsol, which in a charged cell gives a BRMIX warning, as it starts from neutral atoms. Every run is a single point at a structure that r²SCAN relaxed in our DFT code, in a cell that a learned potential had quenched. A defect's structure is a minimum from a search about one site. It needn't be the lowest there, nor its charge the stable one. The cell has one defect for about 100 O, and a uniform background cancels any charge. Its O are matched to the perfect film's by the least movement, which also names any vacant site, and a distance from the defect is from the nearest of that site and its H. r²SCAN and LAK are meta-GGAs, and HSE06 is a screened hybrid. A quadrupole coupling, as NMR sees it, is C_Q = eQV_zz/h, where V_zz is the largest principal value in size of the electric field gradient at the nucleus, with the atoms at rest and no spin. η is that tensor's asymmetry, from 0 to 1, and near 1 the sign of C_Q means little. Q is 2.85783 for ²H, −25.58 for ¹⁷O, 772 for ¹¹⁵In, 107 for ⁷¹Ga and 122 for ⁶⁷Zn, in mb (Pyykkö, Mol. Phys. 116, 1328, 2018), the last good to 8%. The cores are frozen, so their polarisation is left out. The atoms described are any H, any hydroxyl's O, the nearest metal to any H on metal and, where electrons are trapped, the nearby metal or pair of metals whose spheres gain most s electrons in r²SCAN. Beside an H, those must also match the metals that hold the electrons in our DFT code. If that leaves no O or no metal, the most changed one is added, which is that within 4 Å whose 1s level the defect moves most, up or down. In, Ga and Zn count as bonded to O within 2.65, 2.35 and 2.5 Å, and to H within 2.45, 2.2 and 2.25, and H to O within 1.3.", "film's_making": "The film is modelled by 7 cubic, periodic and stoichiometric cells of 168 atoms, with no surface and no hydrogen of their own. A learned potential cooled each from a melt, at 10 K/ps from 1,900 to 700 K, at no pressure. 1 more of this film's cells was dropped for beginning to crystallise. r²SCAN relaxed the cells to zero pressure, though a cube keeps a shear stress of about 1 GPa, and aged them: it put a vacancy (neutral, and +2) or a proton at each O, or a hydride beside each metal atom, relaxed, undid that and relaxed again, and kept any form that was over 0.04 eV lower with no O–O or metal–metal bond. A wider search can still find lower ones. A sputtered or ALD film isn't made so, and its structure may differ.", "known_errors": "Against PySCF's r²SCAN with all electrons in 11 small molecules, the gradients at In, Ga and Zn were on average 10 to 12% too small with the usual potentials, and 2 to 4% with semicore ones, which free the next s and p shells. With either they were about 4% too small at O, and 3% too large at H. In four cells of amorphous InGaZnO₄, semicore potentials raised In's by 10%, Ga's by 9% and Zn's by 4%. No value here is corrected for that. In five defects' cells with the usual potentials, a cutoff of 600 eV or four k-points moved an element's in r²SCAN by under 1% on average. No larger cell was tried, and no second code has repeated a film.", "lab_check": "Against seven measured couplings of Zn, Ga and O in crystalline oxides and hydroxides, r²SCAN's median miss was 20%, which misses our bar of 15%, LAK's 20% and HSE06's 18%. r²SCAN's were 20 to 26% too small at three Ga, 43% at the one Zn, and up to 17% too large at three O. With semicore potentials, which we tried afterwards, its median miss was 18%. We found none at In or H, or in a film.", "series": "Quadrupole couplings: single H atoms in oxygen vacancies in amorphous In–Ga–Zn oxide (In:Ga:Zn = 3:1:2)", "cell": {"name": "cell 1, site 120", "atoms_with_no_defect": "In36 Ga12 Zn24 O96", "side_Å": 12.97, "film's_density_g/cm³": 6.19}, "charge": "+1", "hydrogen_is": "H on metal", "metals_about_the_vacant_site_in_the_perfect_film": "In2Zn2", "atoms_within_4_Å_of_the_defect_or_described_below,_by_their_numbers_in_this_cell,_xyz_in_Å": "the vacant site: -0.53 0.36 -0.01; H 167: 0.00 0.00 0.00; Zn 51: -1.16 -0.94 1.00; In 34: 1.05 0.95 -1.27; O 116: -2.38 0.86 0.91; In 25: -1.11 2.52 1.06; O 107: -2.22 -1.34 -0.96; Zn 64: -2.97 0.45 -0.90; O 144: 0.12 -0.44 -2.64; O 158: 0.59 2.83 -0.16; O 123: 0.24 -0.97 2.58; In 28: -0.52 -2.43 -1.44; O 103: 2.44 1.02 1.40; O 86: -0.12 1.71 2.66; Ga 40: 1.31 0.55 2.78; O 142: 2.93 0.09 -1.10; O 138: -0.72 -3.10 0.59; O 163: -2.46 1.74 -2.44; Zn 67: -1.30 0.58 -3.38; O 115: 1.41 -2.61 -2.05; O 140: -2.54 -1.51 2.41; Ga 44: 3.60 -0.20 0.61; O 91: -2.13 3.76 -0.28; Zn 48: 2.29 2.91 0.95; Zn 70: 1.68 -2.33 2.62", "nuclei": [{"nucleus": "²H of atom 167", "is": "an H on metal", "neighbours_(and_how_many_O_each_metal_has)": "Zn at 1.80 Å (5 O), In at 1.90 Å (4 O); nearest O at 2.68 and 2.69 Å", "C_Q_MHz": {"r²SCAN": 0.061, "LAK": 0.063, "HSE06": 0.064}, "η": {"r²SCAN": 0.08, "LAK": 0.09, "HSE06": 0.08}}, {"nucleus": "¹⁷O of atom 138", "is": "the most changed O within 4 Å", "neighbours_(and_how_many_O_each_metal_has)": "Zn at 2.02 Å (4 O), In at 2.15 Å (5 O), In at 2.17 Å (6 O), Zn at 2.23 Å (5 O)", "from_the_defect_Å": 3.23, "in_the_perfect_film": "Zn at 1.98 Å (4 O), Zn at 2.02 Å (4 O), In at 2.18 Å (5 O), In at 2.27 Å (6 O)", "moved_from_there_Å": 0.11, "in_the_perfect_film_in_r²SCAN": {"C_Q_MHz": 2.95, "η": 0.74}, "C_Q_MHz": {"r²SCAN": 3.95, "LAK": 3.66, "HSE06": 4.19}, "η": {"r²SCAN": 0.29, "LAK": 0.3, "HSE06": 0.28}}, {"nucleus": "⁶⁷Zn of atom 51", "is": "the nearest metal to an H on metal", "neighbours": "O at 2.05, 2.11, 2.18, 2.23 and 2.26 Å; H at 1.80 Å; nearest metal Zn at 2.86 Å", "from_the_defect_Å": 1.77, "in_the_perfect_film": "O at 1.96, 1.98, 1.99 and 2.02 Å; nearest metal In at 2.94 Å", "moved_from_there_Å": 0.35, "in_the_perfect_film_in_r²SCAN": {"C_Q_MHz": -7.7, "η": 0.59}, "C_Q_MHz": {"r²SCAN": 9.7, "LAK": 10.1, "HSE06": 10.2}, "η": {"r²SCAN": 0.95, "LAK": 0.97, "HSE06": 0.98}}], "other_atoms_within_4_Å": {"columns": "the atom (and its neighbours), its distance from the defect in Å, C_Q in MHz in the perfect film in r²SCAN, the same here in r²SCAN, LAK and HSE06, and η here in r²SCAN", "rows": ["In 34 (4 O and 1 H, was 5 O) 1.90 -130 -101 -102 -104 0.74", "O 116 (In2Zn2, was In3Zn) 2.13 1.44 -2.46 -2.33 -2.67 0.90", "In 25 (5 O, was 6 O) 2.48 191 -217 -216 -227 0.96", "O 107 (InZn3, was InZn2) 2.58 4.22 -3.39 -3.19 -3.55 0.80", "Zn 64 (4 O) 2.60 -26.4 21.6 22.0 22.0 0.55", "O 144 (In3Zn) 2.68 -2.54 -2.50 -2.37 -2.64 0.32", "O 158 (In3Zn) 2.71 -1.73 -2.38 -2.22 -2.57 0.71", "O 123 (InGaZn2) 2.76 2.81 -2.76 -2.65 -2.86 0.81", "In 28 (5 O) 2.87 -357 -319 -317 -339 0.26", "O 103 (Ga2Zn) 2.99 5.35 5.34 4.99 5.50 0.15", "O 86 (In2Ga) 3.02 3.11 4.56 4.23 4.80 0.29", "Ga 40 (4 O) 3.13 15.7 15.1 15.0 15.6 0.92", "O 142 (In2Ga) 3.13 5.39 5.44 5.00 5.72 0.45", "O 163 (Zn4) 3.40 2.23 2.03 1.95 2.09 0.74", "Zn 67 (4 O) 3.47 20.4 23.7 24.1 24.3 0.85", "O 115 (In2Ga) 3.61 4.83 4.63 4.24 4.86 0.73", "O 140 (In2Zn2, was In2Zn) 3.66 3.75 -3.12 -2.88 -3.29 0.74", "Ga 44 (4 O) 3.66 13.9 -12.4 -12.4 -12.9 0.85", "O 91 (In3Zn, was In4) 3.77 -2.12 4.27 3.98 4.50 0.57", "Zn 48 (4 O) 3.82 21.7 19.6 20.0 19.8 0.68", "Zn 70 (4 O) 3.89 -15.2 -14.8 -15.1 -15.4 0.86"]}, "run_times": ["r²SCAN ground state, with core levels and field gradients, in VASP, 2 runs (168 atoms): 529 to 1,036 s each on 16 vCPUs (AMD EPYC, Intel Xeon).", "LAK ground state, with core levels and field gradients, in VASP (168 atoms): 817 s on 16 vCPUs (AMD EPYC).", "HSE06 ground state, with core levels and field gradients, in VASP (168 atoms): 3,768 s on 16 vCPUs (AMD EPYC)."]}